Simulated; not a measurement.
{"formula": "C14H8N2", "space_group": "P2_1/c", "property": "relaxed structure and formation energy", "method": {"name": "r²SCAN+rVV10", "program": "dft", "known_error": "On molecular and organic crystals with hydrogen in our tests, none with a Hubbard U, it put 14 formation energies 0.1 eV per atom below their measured enthalpies, and made volumes 5% too small, on average. Its competing phases and elements may have used any of our builds. Put on one zero, their energies agreed within 0.13 meV per atom in nine of ten, but about one magnetic run in fifty ended in another state."}, "notes": ["A learned potential took the relaxation's first steps, and DFT finished it. No distortion of lower symmetry was looked for, except any that an order of spins or orbitals brings, so the crystal may be unstable against one.", "The hull is built from a list of measured and predicted phases of these elements, in the same method. Most of those were relaxed by a learned potential and then loosely by DFT, which in a few left the potential's cell as it was.", "The formation energy leaves out zero-point energy, which matters with so much hydrogen.", "The cohesive energy is relative to free atoms, and not to free molecules.", "An organic compound can lie far above the hull and still keep, since its bonds change only over high barriers.", "The groups are judged by their atoms' distances, and leave out bonds to metals.", "A label such as C1 counts that element's sites, in the structure's order.", "The formation energy is relative to graphite, H₂ molecules and N₂ molecules.", "Our list of phases has no other structure of this formula, so none was compared.", "In a crystal of molecules, the gap in r²SCAN+rVV10 was typically 35 to 45% narrower than by G₀W₀ in our tests."], "caution": "Some of these results are doubtful; see the notes after them.", "structure": {"cell": {"a": 3.733, "b": 11.27, "c": 11.478, "beta": 94.28}, "sites": [["C", "4e", 0.0044, 0.1586, 0.4444], ["C", "4e", 0.0478, 0.5608, 0.9829], ["C", "4e", 0.0789, 0.7272, 0.5228], ["C", "4e", 0.1938, 0.5826, 0.8759], ["C", "4e", 0.2225, 0.7079, 0.4151], ["C", "4e", 0.2813, 0.6958, 0.842], ["C", "4e", 0.3153, 0.5917, 0.3803], ["H", "4e", 0.0325, 0.6527, 0.5793], ["H", "4e", 0.1162, 0.1466, 0.3609], ["H", "4e", 0.2445, 0.5114, 0.8165], ["H", "4e", 0.3996, 0.7088, 0.7596], ["N", "4e", 0.3939, 0.0023, 0.8504]], "relaxed_in": "r²SCAN+rVV10", "before_relaxation": {"source": "a measured one from the Crystallography Open Database", "space_group": "P2_1", "cell": {"a": 3.78, "b": 11.368, "c": 12.089, "beta": 94.54}, "sites": [["C", "2a", 0.0058, 0, 0.2276], ["C", "2a", 0.04, 0.2091, 0.2649], ["C", "2a", 0.0503, 0.8317, 0.7679], ["C", "2a", 0.0645, 0.6162, 0.8039], ["C", "2a", 0.079, 0.8646, 0.879], ["C", "2a", 0.1186, 0.9168, 0.6886], ["C", "2a", 0.1849, 0.9767, 0.911], ["C", "2a", 0.1875, 0.9775, 0.3296], ["C", "2a", 0.2217, 0.0294, 0.7199], ["C", "2a", 0.2248, 0.1851, 0.3671], ["C", "2a", 0.2548, 0.0586, 0.8314], ["C", "2a", 0.2612, 0.8555, 0.3656], ["C", "2a", 0.2995, 0.0707, 0.3998], ["C", "2a", 0.3755, 0.177, 0.8668], ["H", "2a", 0.025, 0.809, 0.9339], ["H", "2a", 0.0698, 0.4371, 0.8202], ["H", "2a", 0.0936, 0.8968, 0.612], ["H", "2a", 0.1868, 0.6318, 0.874], ["H", "2a", 0.2093, 0.9973, 0.9874], ["H", "2a", 0.2695, 0.0863, 0.6654], ["H", "2a", 0.3001, 0.2483, 0.4147], ["H", "2a", 0.4257, 0.0554, 0.4694], ["N", "2a", 0.3126, 0.765, 0.3954], ["N", "2a", 0.4709, 0.2646, 0.8927]]}}, "values": {"formation_energy_eV_per_atom": 0.105, "energy_above_hull_meV_per_atom": 253, "cohesive_energy_eV_per_atom": 5.57, "band_gap_eV": 2.74, "gap_is_direct": false, "least_direct_gap_eV": 2.83, "density_g_per_cm3": 1.41, "volume_Å3_per_atom": 10.03, "magnetic_order": "none", "covalent_groups_of_non_metals_per_formula_unit": {"C14H8N2": 1}, "dimensions_of_bonding": 0, "is_polar": false, "nearest_neighbours_Å": {"C–H": 1.08, "C–N": 1.16, "C–C": 1.38}, "neighbours": {"C1, C3, C4 and C6": "1 H at 1.08 Å and 2 C at 1.38 to 1.40 Å (C–C–C 120 to 122°)", "C2 and C5": "3 C at 1.40 to 1.48 Å", "C7": "1 N at 1.16 Å and 1 C at 1.42 Å (N–C–C 179°)", "H1, H2, H3 and H4": "1 C at 1.08 Å", "N": "1 C at 1.16 Å"}, "lowest_mixture_of_other_formulas": [{"formula": "C", "share_of_atoms": 0.562}, {"formula": "NH3", "space_group": "P2_13", "share_of_atoms": 0.333, "formation_energy_eV_per_atom": -0.365, "structure_is_from": "the Materials Project"}, {"formula": "CH4", "space_group": "I-43m", "share_of_atoms": 0.104, "formation_energy_eV_per_atom": -0.258, "structure_is_from": "the Materials Project"}], "energy_above_that_mixture_meV_per_atom": 253}, "measured": ["The calculation began from the structure of COD 2202873 (Acta Crystallographica E, 2003, doi:10.1107/S1600536803023274).", "Measured: volume 10.44 Å³/atom (296 K, diffraction).", "Measured: volume 9.84 Å³/atom (150 K, diffraction)."], "notes_on_the_results": {"notes": ["The crystal's relaxation moved far from the starting structure.", "Its volume ends 7% smaller than in the measured structure from which it began. The calculation leaves out thermal and zero-point expansion.", "The crystal's relaxation began in space group P2_1 with 48 atoms in the primitive cell, and ended within 0.03 Å of the higher symmetry of space group P2_1/c.", "The strongest bonds, judged by their lengths, form separate C₁₄H₈N₂ groups, and the shortest contact between those is H–N at 2.43 Å. Between atoms other than H it is C–N at 3.24 Å.", "No moments survive from a start with parallel spins.", "The band gap is indirect, from Γ to the zone-boundary point k = (0.5, 0, 0). The least direct gap lies at Γ. Here k is in the reciprocal axes of the conventional cell."]}, "run_times": {"relaxation_and_ground_state": ["The learned potential PET-MAD, first guess at the structure, which DFT may not use (48 atoms): 25 s on 4 vCPUs (Intel Xeon).", "r²SCAN+rVV10 single point (48 atoms, 20 k-points, spin-polarised): 17 s on 16 vCPUs (Intel Xeon).", "r²SCAN+rVV10 relaxation, 3 runs (48 atoms): from 21 s (20 k-points, 16 steps) to 29 s (90 k-points, 2 steps) on 16 vCPUs, summing to 72 s.", "r²SCAN+rVV10 single point with band energies, 3 runs (48 atoms, 24 k-points): from 6 s (bands at 11 k-points) to 31 s (bands at 73 k-points) on 16 vCPUs, summing to 55 s.", "Together these used 40 vCPU-minutes."]}}